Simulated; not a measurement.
{"formula": "CrN2", "space_group": "P-6m2", "property": "Raman spectrum", "method": {"name": "harmonic modes at Γ, from force constants, Born charges and Raman tensors by perturbation theory in r²SCAN, with Placzek's formula for a powder's areas at 532 nm and 300 K, off resonance", "program": "The DFT code, with our own scripts for the modes, their symmetries and their areas", "known_error": "In our tests on 40 insulators, half of 110 measured Raman lines were met within 1.4%, and nine in ten within 7%; the line of largest area was the one that is measured strongest in 8 of 10 crystals (whose spectra we took from memory), and no efficiency was set against a measured one."}, "notes": ["Strongest means of largest area. Widths aren't calculated, and a narrow line may stand taller.", "Only a few kinds of bond are examined in naming a mode's motion, so it may also stretch others.", "Polar modes are given at their transverse frequencies, with only the Raman area that is scattered within about 15 cm⁻¹ of those. Their longitudinal and oblique waves scatter at other frequencies, and are left out of the lines, the total and the shares.", "Stability away from Γ wasn't calculated."], "caution": "Some of these results are doubtful; see the notes after them.", "values": {"lines_allowed_by_symmetry": 3, "strongest_line_cm-1": 1157, "strongest_line_percent_of_area": 93, "strongest_line_efficiency_1e-9_per_cm_per_sr": 94000, "total_efficiency_1e-9_per_cm_per_sr": 100000, "lines": [{"frequency_cm-1": 634, "symmetry": "E′", "area_percent_of_strongest": 4, "kinetic_energy_and_motion": "N 65%, Cr 35%; shifts N₂ groups"}, {"frequency_cm-1": 638, "symmetry": "E″", "area_percent_of_strongest": 3, "kinetic_energy_and_motion": "N 100%; turns N₂ groups"}, {"frequency_cm-1": 1157, "symmetry": "A1′", "area_percent_of_strongest": 100, "kinetic_energy_and_motion": "N 100%; stretches N–N"}], "optical_modes_by_where_symmetry_allows_them": {"Raman": "A1′ + E″", "infrared": "A2″", "Raman and infrared": "E′"}, "mean_electronic_permittivity": 20.69}, "structure": {"cell": {"a": 2.707, "c": 3.678}, "sites": [["Cr", "1a", 0, 0, 0], ["N", "2h", "1/3", "2/3", 0.3169]], "relaxed_in": "r²SCAN", "starting_structure": "a calculated one from the Alexandria database"}, "ground_state": {"method": "r²SCAN", "program": "dft", "energy_above_hull_meV_per_atom": 254, "magnetic_order": "none"}, "notes_on_the_results": {"notes": ["In the vibration at 1157 cm⁻¹, with the largest move of an atom taken as 0.1 Å, the first-order changes of length include +0.20 Å for N–N (1.35 Å long) and −0.06 Å for Cr–N (1.95 Å long).", "With a least direct gap of only 0.93 eV in r²SCAN, the Raman strengths are rough, and in our test a gap of 1.2 eV gave ZnO the wrong strongest line. They grow fast as a gap narrows, so any error in the gap shows in them, and a laser of 2.33 eV that is near the real gap, or above it, gives other strengths, by resonance.", "The remaining notes are on the crystal's structure and ground state.", "Another structure of this formula, one built by analogy in space group P6_3/mmc, lies 18 meV per atom below the crystal.", "At its size, the gap in r²SCAN is typically 20 to 40% too narrow, by our tests, and can be under half the real one."]}, "run_times": {"this_property": ["r²SCAN DFPT Γ-point phonons, permittivity and Born charges with their ground state (3 atoms, 1,296 k-points, further k-points of its own for the field's response): 13 s on 4 vCPUs (AMD EPYC).", "r²SCAN DFPT Raman tensors and χ⁽²⁾ with their ground state (3 atoms, 486 k-points, 1,960-point k-mesh for the density and further k-points of its own for the field's response): 24 s on 16 vCPUs (Intel Xeon).", "Together these used 7.3 vCPU-minutes."]}}